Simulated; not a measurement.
{"material": "amorphous SiO₂/largely crystalline HfO₂ with an oxide layer of 50% Al and 50% Lu", "family": "dipole layers between amorphous silica and largely crystalline hafnia", "design": {"dopant": "Al", "codopant": "Lu", "share": 50}, "added_cations_1e14_per_cm2": {"Al": 3.63, "Lu": 3.63}, "method": "Learned potentials made this structure. NEP89 quenched the two films, and PET-MAD relaxed them, and then, with every mass set to 25 u, melted the middle of the stack at 5000 K, held it at 3200 K for 4.5 ps, cooled it to 1400 K in 9 ps and then to 100 K, and relaxed it. r²SCAN at 500 eV (PAW, Γ point, dipole correction) then relaxed it for up to 12 steps, towards 0.12 eV/Å. Atoms tagged 0 stayed where the potentials put them, and those tagged 2 moved as one body. The undoped stacks' and crystalline oxides' values were calculated beforehand in the DFT code, with the same PAW files. A threshold shift is the vacuum step of a blank, which is the same stack with a layer of HfO₂, less this stack's.", "check_against_measurements": "This method missed its check: for six elements, differences between mean shifts were 0.32 V off, where 0.25 was allowed and predicting no change gives 0.44. That supports a large change's direction, and not its size. The other quantities are unchecked. Measured with Al alone, in other stacks: +40 mV for each 10¹⁴/cm² (Suarez-Segovia et al., IEEE Electron Device Letters), and +0.12 V for 0.56 nm of its oxide (Zheng et al., IEEE Transactions on Electron Devices, 2022). No measured shift was compared for Lu.", "limits": "There is no silicon channel, gate metal or fixed charge, and the layer was put at the interface by hand. The potentials have no explicit long-range electrostatics. PET-MAD's energies favour large dipoles more than r²SCAN's do, so it probably exaggerates differences between layers. The slab's free faces can set its gap. The melt's height is fixed by an assumed volume for each oxide, which the added thickness mostly repeats.", "note": "This is one small glass. Its step scatters from glass to glass by 0.6 to 1.2 V, depending on the layer, so only the mean of many is a prediction. A state's shares are as the DFT code divides it among the atoms, and another division would give other shares.", "zero_of_the_shifts": "The blank only adds HfO₂ to HfO₂, which should shift nothing, yet its vacuum step lies 0.26 ± 0.05 V from that of the stack with no layer, for an unknown cause. So the zero of these shifts is unsure by about that much, and those from the blank were mostly more negative than the measured ones. This layer's mean shift is negative from the blank and positive from the stack with no layer, so the calculation doesn't show which way it moves a threshold.", "threshold_shift_of_all_cells_V": {"mean": -0.135, "standard_error": 0.084, "cells": 128, "mean_from_the_stack_with_no_layer": 0.13}, "r2SCAN": {"vacuum_step_hafnia_less_silica_eV": -2.299, "slab_gap_eV": 3.799, "highest_filled_state_shares": {"Si": 0.04, "O": 0.86, "Hf": 0.0, "Lu": 0.09, "Al": 0.0}, "lowest_empty_state_shares": {"Si": 0.0, "O": 0.39, "Hf": 0.61, "Lu": 0.0, "Al": 0.0}, "threshold_shift_V": 0.516, "largest_force_left_eV_per_angstrom": 0.051, "dopants": {"Al": {"effective_coordination_number": 4.23, "oxygen_bond_angstrom": 1.8, "share_of_its_oxygens_on_Si": 0.41, "share_of_its_oxygens_on_Hf": 0.65}, "Lu": {"effective_coordination_number": 4.79, "oxygen_bond_angstrom": 2.163, "share_of_its_oxygens_on_Si": 0.44, "share_of_its_oxygens_on_Hf": 0.72}}, "Si_O_Si_bridges": 39, "oxygens_on_one_Si": 19, "O_O_bonds": 0}, "structure_from_the_learned_potentials": {"cell_angstrom": [10.5, 10.5, 29.0], "elements": "Si Si Si O O Si O Si O O O O O Si O Si O Si O O O Si O O Si O O O O O Si Si Si O Si Si O Si O O O O Si O Si O O O O O Si Si O O O Si Si O O O Si O O Si O O O O O O O O O O Hf O Hf Hf Hf O O Hf O O O O O O Hf Hf O Hf Hf O O Hf Hf O O Hf Hf Hf O O O Hf O Hf O Hf Hf O O O O O Hf O O Hf O O O O O O O O O O Hf O O O O O Hf O O Hf O O O Hf O O O Lu O O O Lu Lu O Lu O Al Al Al O O O O Al", "tags": "01111111100001010101110111110010001100111110011111000000000100001001011121112222112112211221212212122121211122121112112211112121121122212122222111111111111111111111", "positions_angstrom": [[6.223, 4.49, 6.86], [6.139, 4.419, 9.895], [8.122, 2.587, 10.994], [3.181, 0.562, 13.596], [7.353, 8.564, 19.258], [1.979, 4.432, 11.364], [1.1, 4.581, 9.962], [10.194, 9.885, 14.58], [2.78, 3.093, 11.58], [4.187, 0.811, 6.21], [7.568, 8.087, 6.312], [6.368, 3.982, 8.388], [7.666, 4.291, 6.112], [6.755, 6.159, 14.611], [9.73, 7.758, 7.793], [8.067, 1.505, 14.019], [4.166, 2.169, 8.404], [7.726, 10.039, 18.568], [9.373, 4.705, 8.047], [6.984, 0.32, 14.142], [3.207, 8.501, 14.171], [2.48, 9.598, 13.209], [4.89, 8.663, 6.665], [0.888, 9.833, 13.509], [7.753, 6.147, 11.807], [4.674, 5.118, 9.876], [7.246, 5.436, 10.432], [6.491, 9.647, 10.764], [3.679, 10.112, 8.503], [10.27, 10.38, 7.52], [7.342, 10.464, 9.663], [9.988, 9.17, 8.534], [6.169, 7.696, 7.12], [6.127, 0.39, 8.685], [6.436, 8.086, 10.386], [3.937, 6.432, 10.531], [9.416, 6.224, 5.763], [9.2, 7.764, 6.258], [9.314, 3.418, 10.262], [2.897, 7.372, 9.71], [6.091, 4.946, 15.372], [9.56, 0.936, 14.557], [1.731, 8.308, 10.434], [8.571, 9.499, 9.211], [10.389, 3.931, 9.059], [5.122, 7.399, 11.041], [8.153, 1.2, 10.231], [9.156, 5.721, 12.342], [0.664, 7.408, 11.228], [6.703, 5.872, 13.014], [9.216, 4.729, 6.417], [3.746, 9.859, 6.883], [6.428, 7.874, 8.744], [5.076, 3.48, 6.255], [2.205, 9.547, 6.343], [0.645, 10.102, 6.187], [0.906, 2.618, 6.518], [0.977, 9.071, 9.154], [0.717, 1.18, 5.715], [6.521, 3.131, 10.876], [3.995, 2.358, 6.784], [5.842, 6.102, 6.822], [2.51, 2.918, 6.392], [4.596, 0.791, 9.166], [4.483, 0.849, 10.718], [0.59, 2.769, 8.138], [10.373, 3.712, 5.841], [2.485, 9.228, 11.6], [10.183, 8.895, 5.492], [4.331, 3.285, 16.446], [1.662, 2.774, 15.136], [3.016, 5.708, 11.645], [9.529, 4.763, 21.686], [9.444, 9.484, 18.762], [3.415, 1.771, 15.475], [0.687, 3.644, 19.687], [0.78, 0.628, 21.979], [6.029, 8.537, 23.076], [2.525, 3.29, 23.078], [6.029, 10.011, 21.687], [9.23, 4.189, 17.97], [9.541, 2.496, 19.401], [6.029, 2.038, 21.493], [0.832, 1.034, 19.8], [4.497, 8.539, 19.433], [4.277, 1.994, 23.451], [0.779, 1.999, 23.451], [4.101, 0.91, 19.783], [6.012, 2.12, 19.278], [9.529, 3.292, 23.078], [2.53, 10.013, 21.692], [9.313, 7.582, 19.4], [6.026, 3.289, 23.078], [1.027, 4.727, 12.657], [0.779, 7.247, 23.452], [9.532, 8.541, 23.08], [4.127, 10.076, 18.047], [2.529, 2.041, 21.493], [4.824, 0.354, 16.134], [4.279, 0.627, 21.978], [4.277, 5.875, 21.971], [6.313, 9.589, 15.586], [6.032, 7.287, 21.489], [4.201, 6.044, 19.849], [7.775, 1.994, 23.449], [2.687, 7.483, 19.441], [0.336, 4.998, 16.096], [2.494, 2.343, 19.302], [7.78, 7.244, 23.445], [0.778, 5.88, 21.975], [5.935, 7.111, 19.409], [0.775, 4.441, 23.505], [6.038, 5.611, 18.048], [4.376, 3.376, 19.185], [7.626, 3.361, 19.778], [4.278, 4.435, 23.499], [9.893, 7.27, 15.595], [0.7, 6.52, 19.826], [9.535, 2.043, 21.494], [2.53, 8.539, 23.078], [9.055, 8.755, 14.411], [9.996, 1.711, 17.569], [0.677, 6.769, 14.177], [8.006, 0.816, 19.682], [7.777, 4.436, 23.5], [7.87, 6.102, 19.749], [9.531, 10.013, 21.691], [7.734, 9.772, 16.908], [2.681, 1.086, 17.516], [6.028, 4.76, 21.686], [0.683, 5.117, 18.176], [9.949, 6.928, 17.646], [4.28, 7.242, 23.445], [2.528, 7.29, 21.491], [9.54, 7.293, 21.492], [2.463, 6.25, 17.927], [7.778, 5.875, 21.974], [2.246, 9.13, 18.458], [2.526, 4.763, 21.69], [7.779, 0.625, 21.978], [4.281, 9.684, 23.503], [7.778, 9.685, 23.504], [0.781, 9.689, 23.508], [4.035, 4.844, 17.648], [8.221, 6.352, 15.264], [5.015, 2.461, 14.315], [7.741, 7.651, 11.245], [9.957, 2.981, 15.934], [7.82, 2.7, 15.11], [0.32, 9.357, 16.006], [8.3, 2.236, 12.58], [4.275, 1.96, 12.346], [1.913, 4.94, 14.692], [2.23, 3.799, 17.829], [0.646, 10.401, 17.861], [6.102, 0.209, 18.448], [7.485, 4.504, 18.39], [4.121, 7.552, 15.338], [0.232, 6.348, 12.507], [5.912, 7.61, 14.791], [6.654, 3.065, 17.497], [3.549, 5.93, 15.659], [4.716, 8.481, 16.765], [6.066, 3.238, 15.678]]}, "structure_after_r2SCAN": {"cell_angstrom": [10.5, 10.5, 29.0], "elements": "Si Si Si O O Si O Si O O O O O Si O Si O Si O O O Si O O Si O O O O O Si Si Si O Si Si O Si O O O O Si O Si O O O O O Si Si O O O Si Si O O O Si O O Si O O O O O O O O O O Hf O Hf Hf Hf O O Hf O O O O O O Hf Hf O Hf Hf O O Hf Hf O O Hf Hf Hf O O O Hf O Hf O Hf Hf O O O O O Hf O O Hf O O O O O O O O O O Hf O O O O O Hf O O Hf O O O Hf O O O Lu O O O Lu Lu O Lu O Al Al Al O O O O Al", "tags": "01111111100001010101110111110010001100111110011111000000000100001001011121112222112112211221212212122121211122121112112211112121121122212122222111111111111111111111", "positions_angstrom": [[6.223, 4.49, 6.86], [6.097, 4.457, 9.867], [8.045, 2.644, 10.918], [2.952, 0.8, 13.411], [6.763, 8.877, 18.989], [1.946, 4.533, 11.312], [1.075, 4.662, 9.915], [9.863, 10.01, 14.326], [2.724, 3.178, 11.479], [4.187, 0.811, 6.21], [7.568, 8.087, 6.312], [6.368, 3.982, 8.388], [7.666, 4.291, 6.112], [6.39, 6.388, 14.464], [9.73, 7.758, 7.793], [7.677, 1.619, 13.899], [4.166, 2.169, 8.404], [7.148, 10.352, 18.313], [9.373, 4.705, 8.047], [6.527, 0.488, 13.899], [2.944, 8.832, 14.213], [2.25, 9.833, 13.127], [4.89, 8.663, 6.665], [0.664, 10.14, 13.4], [7.673, 6.184, 11.793], [4.668, 5.209, 9.83], [7.258, 5.385, 10.446], [6.534, 9.686, 10.782], [3.679, 10.112, 8.503], [10.27, 10.38, 7.52], [7.358, 10.484, 9.647], [9.988, 9.17, 8.534], [6.169, 7.696, 7.12], [6.127, 0.39, 8.685], [6.436, 8.137, 10.365], [3.935, 6.505, 10.519], [9.416, 6.224, 5.763], [9.2, 7.764, 6.258], [9.302, 3.452, 10.267], [2.883, 7.427, 9.71], [5.704, 5.159, 15.165], [9.13, 1.003, 14.452], [1.689, 8.322, 10.418], [8.571, 9.499, 9.211], [10.389, 3.931, 9.059], [5.108, 7.482, 11.026], [8.146, 1.252, 10.174], [9.024, 5.753, 12.476], [0.586, 7.404, 11.132], [6.491, 6.039, 12.889], [9.216, 4.729, 6.417], [3.746, 9.859, 6.883], [6.428, 7.874, 8.744], [5.076, 3.48, 6.255], [2.205, 9.547, 6.343], [0.645, 10.102, 6.187], [0.906, 2.618, 6.518], [0.977, 9.071, 9.154], [0.717, 1.18, 5.715], [6.4, 3.123, 10.811], [3.995, 2.358, 6.784], [5.842, 6.102, 6.822], [2.51, 2.918, 6.392], [4.596, 0.791, 9.166], [4.441, 0.791, 10.716], [0.59, 2.769, 8.138], [10.373, 3.712, 5.841], [2.338, 9.29, 11.591], [10.183, 8.895, 5.492], [3.748, 3.588, 16.2], [1.154, 2.916, 14.938], [3.016, 5.769, 11.628], [8.896, 5.086, 21.402], [8.854, 9.776, 18.492], [2.938, 1.985, 15.268], [0.091, 3.918, 19.453], [0.147, 0.95, 21.695], [5.396, 8.859, 22.792], [1.892, 3.612, 22.794], [5.396, 10.333, 21.402], [8.628, 4.504, 17.77], [8.917, 2.812, 19.132], [5.395, 2.36, 21.209], [0.225, 1.303, 19.532], [3.821, 8.865, 19.317], [3.644, 2.316, 23.167], [0.146, 2.321, 23.167], [3.479, 1.191, 19.529], [5.42, 2.422, 19.035], [8.895, 3.614, 22.794], [1.897, 10.336, 21.408], [8.701, 7.868, 19.11], [5.392, 3.611, 22.794], [0.957, 4.837, 12.573], [0.146, 7.569, 23.168], [8.899, 8.863, 22.796], [3.538, 10.34, 17.887], [1.896, 2.363, 21.209], [4.22, 0.472, 15.959], [3.645, 0.949, 21.694], [3.643, 6.197, 21.687], [5.755, 9.83, 15.356], [5.399, 7.609, 21.205], [3.582, 6.352, 19.538], [7.141, 2.316, 23.165], [2.04, 7.769, 19.169], [-0.182, 5.239, 15.863], [1.87, 2.621, 19.033], [7.146, 7.566, 23.161], [0.145, 6.202, 21.691], [5.289, 7.488, 19.039], [0.142, 4.763, 23.22], [5.432, 5.875, 17.801], [3.763, 3.635, 18.968], [7.01, 3.679, 19.566], [3.644, 4.757, 23.215], [9.569, 7.422, 15.342], [0.083, 6.796, 19.584], [8.902, 2.365, 21.21], [1.896, 8.861, 22.794], [8.854, 8.818, 13.973], [9.447, 2.025, 17.32], [0.534, 6.936, 14.057], [7.438, 1.134, 19.405], [7.144, 4.758, 23.216], [7.232, 6.42, 19.453], [8.898, 10.335, 21.407], [7.159, 10.146, 16.646], [2.105, 1.361, 17.269], [5.395, 5.083, 21.402], [0.073, 5.385, 17.954], [9.431, 7.211, 17.406], [3.647, 7.564, 23.161], [1.894, 7.612, 21.207], [8.906, 7.615, 21.208], [1.831, 6.53, 17.663], [7.144, 6.198, 21.69], [1.65, 9.404, 18.16], [1.892, 5.085, 21.405], [7.145, 0.947, 21.694], [3.648, 10.006, 23.219], [7.144, 10.007, 23.22], [0.148, 10.011, 23.224], [3.446, 5.124, 17.486], [7.802, 6.647, 15.175], [4.671, 2.617, 14.242], [7.758, 7.647, 11.16], [9.503, 3.211, 15.64], [7.381, 2.824, 14.961], [-0.149, 9.476, 15.805], [8.113, 2.351, 12.516], [4.275, 2.101, 12.205], [1.59, 5.07, 14.658], [1.627, 4.075, 17.573], [0.065, 10.697, 17.58], [5.516, 0.499, 18.26], [6.89, 4.836, 18.19], [3.769, 7.747, 15.3], [0.101, 6.42, 12.424], [5.495, 7.809, 14.638], [6.089, 3.337, 17.296], [3.181, 6.156, 15.581], [4.392, 8.594, 16.799], [5.599, 3.482, 15.521]]}, "run_times": ["melt and quench of 2 cells with the learned potential PET-MAD, 64 runs (164 atoms): 1,995 to 9,779 s each on 4 vCPUs (AMD EPYC, Intel Xeon).", "r²SCAN relaxation, 128 runs (164 atoms): 112 to 1,323 s each on 16 vCPUs (AMD EPYC, Intel Xeon).", "HSE06 single point, 4 runs (164 atoms): 465 to 847 s each on 16 vCPUs (AMD EPYC, Intel Xeon)."]}